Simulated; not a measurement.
{"formula": "NaOs2Br8", "space_group": "P-1", "property": "relaxed structure and formation energy", "method": {"name": "r²SCAN+rVV10", "program": "dft", "known_error": "On crystals of molecules or chains in our tests, it missed measured formation enthalpies by 0.07 eV per atom and volumes by 3% on average. Its competing phases and elements may have used any of our builds. Put on one zero, their energies agreed within 0.13 meV per atom in nine of ten, but about one magnetic run in fifty ended in another state."}, "notes": ["The values with spin–orbit coupling rest on a further run, with no atom moved and the spins started along c. All the others leave it out.", "The hull is built from a list of measured and predicted phases of these elements, in the same method. Most of those were relaxed by a learned potential and then loosely by DFT, which in a few left the potential's cell as it was.", "In our tests the cohesive energies of 22 transition metals missed by 0.4 eV per atom on average, and a compound carries its elements' errors in proportion.", "A label such as Br1 counts that element's sites, in the structure's order.", "Through its 8 Br, Na shares edges with 4 Os. Through its 4 Br, Os shares edges with 2 Na.", "The formation energy is relative to bcc Na, hcp Os and solid Br₂.", "Our list of phases has no other structure of this formula, so none was compared.", "Its gap is called direct or indirect in the zone of the magnetic cell, which is twice as large as the crystal's primitive cell and folds its bands.", "r²SCAN+rVV10 can choose the wrong magnetic order, or give one to a crystal that really has none."], "caution": "Some of these results are doubtful; see the notes after them.", "values": {"formation_energy_eV_per_atom": -0.477, "energy_above_hull_meV_per_atom": 23, "cohesive_energy_eV_per_atom": 3.22, "band_gap_eV": 0.28, "gap_is_direct": false, "least_direct_gap_eV": 0.35, "density_g_per_cm3": 5.64, "volume_Å3_per_atom": 27.89, "magnetic_order": "antiferromagnetic", "kind_of_order_is_decided_in_this_method": true, "net_moment_μB_per_formula_unit": 0.0, "formation_energy_with_spin_orbit_eV_per_atom": -0.477, "band_gap_with_spin_orbit_eV": 0.35, "dimensions_of_bonding": 1, "is_polar": false, "nearest_neighbours_Å": {"Os–Os": 2.24, "Os–Br": 2.43, "Na–Br": 2.96}, "neighbours": {"Na": "8 Br at 2.96 to 3.18 Å [NaBr₈ cube]", "Os": "1 Os at 2.24 Å and 4 Br (2 at 2.43, 1 at 2.44 and 1 at 2.45 Å) [OsBr₄, all to one side, with angles of 87 and 153°]", "Br1": "1 Os at 2.44 Å and 1 Na at 3.18 Å", "Br2": "1 Os at 2.43 Å and 1 Na at 3.09 Å", "Br3": "1 Os at 2.45 Å and 1 Na at 3.06 Å", "Br4": "1 Os at 2.43 Å and 1 Na at 2.96 Å"}, "shortest_distances_of_other_pairs_Å": {"Na–Os": 3.76}, "lowest_mixture_of_other_formulas": [{"formula": "OsBr4", "space_group": "Cmmm", "share_of_atoms": 0.795, "formation_energy_eV_per_atom": -0.218, "structure_is_by_analogy": true}, {"formula": "NaBr", "space_group": "Fm-3m", "share_of_atoms": 0.182, "formation_energy_eV_per_atom": -1.8, "structure_is_from": "the Materials Project"}, {"formula": "Os", "share_of_atoms": 0.023}], "energy_above_that_mixture_meV_per_atom": 23}, "structure": {"cell": {"a": 7.236, "b": 6.801, "c": 6.784, "alpha": 88.2, "beta": 106.71, "gamma": 106.06}, "sites": [["Na", "1a", 0, 0, 0], ["Os", "2i", 0.4488, 0.8317, 0.9569], ["Br", "2i", 0.138, 0.7888, 0.6767], ["Br", "2i", 0.237, 0.6884, 0.1756], ["Br", "2i", 0.2909, 0.296, 0.8034], ["Br", "2i", 0.3904, 0.1951, 0.3063]], "relaxed_in": "r²SCAN+rVV10", "before_relaxation": {"source": "a calculated one from the Alexandria database", "space_group": "P-1", "cell": {"a": 7.446, "b": 7.521, "c": 7.569, "alpha": 97.95, "beta": 107.27, "gamma": 104.01}, "sites": [["Na", "1a", 0, 0, 0], ["Os", "2i", 0.4516, 0.8398, 0.9654], ["Br", "2i", 0.1311, 0.7533, 0.7105], ["Br", "2i", 0.2695, 0.7602, 0.1786], ["Br", "2i", 0.2757, 0.2349, 0.814], ["Br", "2i", 0.4143, 0.2413, 0.2827]]}}, "notes_on_the_results": {"notes": ["DFT reaches this structure both by itself and after a learned potential has taken the relaxation's first steps. No distortion of lower symmetry was looked for, except any that an order of spins or orbitals brings, so the crystal may be unstable against one.", "The crystal's relaxation moved far from the starting structure.", "The strongest bonds, judged by their lengths, form chains, and the shortest contact between those is Os–Br at 3.59 Å.", "Spin–orbit coupling changes the gap by at most a third, and on average narrows the direct gaps by under a third of the least one, so the bands are taken not to be inverted by it.", "In r²SCAN+rVV10, a gap as narrow as this crystal's is often half the real one, or less."]}, "run_times": {"relaxation_and_ground_state": ["The learned potential PET-MAD, first guess at the structure, which DFT may not use (11 atoms): 32 s on 4 vCPUs (Intel Xeon).", "r²SCAN+rVV10 single point, 28 runs: from 6 s (11 atoms, 3×3×3 k-mesh, spin-polarised) to 47 s (22 atoms, 48 k-points, spin-polarised, light settings) on 16 vCPUs, summing to 9.2 min.", "r²SCAN+rVV10 relaxation, 6 runs (spin-polarised): from 9 s (11 atoms, 3×3×3 k-mesh, 7 steps) to 86 s (11 atoms, 140 k-points, 9 steps) on 16 vCPUs, summing to 4.4 min.", "r²SCAN+rVV10 single point with band energies, 3 runs (22 atoms, spin-polarised): from 24 s (18 k-points, bands at 14 k-points) to 1.7 min (160 k-points, bands at 142 k-points) on 16 vCPUs (Intel Xeon), summing to 3.1 min.", "r²SCAN+rVV10+SOC single point with band energies, 2 runs (22 atoms, 18 k-points): 37 s (with a search for the band edges over many further k-points) and 87 s (bands at 14 k-points) on 16 vCPUs.", "Together these used 5.0 vCPU-hours."]}}